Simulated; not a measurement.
{"formula": "C9H10ClN3O", "space_group": "P-1", "property": "band gap", "method": {"name": "HSE06, without phonons or spin–orbit coupling, but for the values that name the coupling", "program": "dft", "known_error": "In our tests on crystals of molecules or rare-gas atoms, HSE06's gap was 2 to 4.6 eV narrower than our G₀W₀'s and 3.8 narrower than one measured band gap, though 0.3 above one edge of absorption."}, "notes": ["HSE06's band edges were sought on its k-mesh, at points where the ground state's bands lie at or near their edges, and where its own levels pointed to a narrower gap. So a place that symmetry doesn't fix is usually taken from those bands, and is only rough.", "Coordinates of k are in the reciprocal axes of the conventional cell."], "structure": {"cell": {"a": 5.893, "b": 7.185, "c": 10.733, "alpha": 83.54, "beta": 80.18, "gamma": 77.64}, "sites": [["C", "2i", 0.0331, 0.2817, 0.3848], ["C", "2i", 0.0577, 0.2074, 0.0364], ["C", "2i", 0.1594, 0.0114, 0.2388], ["C", "2i", 0.1264, 0.3119, 0.9253], ["C", "2i", 0.1773, 0.6765, 0.5082], ["C", "2i", 0.2184, 0.1342, 0.1195], ["C", "2i", 0.2195, 0.9289, 0.6155], ["C", "2i", 0.3567, 0.3396, 0.9033], ["C", "2i", 0.4421, 0.1736, 0.0868], ["H", "2i", 0.0346, 0.4005, 0.3115], ["H", "2i", 0.0053, 0.371, 0.859], ["H", "2i", 0.0815, 0.8959, 0.2177], ["H", "2i", 0.1207, 0.8159, 0.9437], ["H", "2i", 0.1213, 0.7142, 0.4151], ["H", "2i", 0.2019, 0.2506, 0.4201], ["H", "2i", 0.2638, 0.5259, 0.5136], ["H", "2i", 0.3225, 0.9484, 0.2768], ["H", "2i", 0.4623, 0.8361, 0.4631], ["H", "2i", 0.428, 0.8827, 0.8505], ["O", "2i", 0.2963, 0.0642, 0.6433], ["N", "2i", 0.007, 0.8856, 0.6656], ["N", "2i", 0.3329, 0.7979, 0.5313], ["N", "2i", 0.4875, 0.7252, 0.0199], ["Cl", "2i", 0.4491, 0.4714, 0.7641]], "relaxed_in": "r²SCAN+rVV10", "starting_structure": "a measured one from the Crystallography Open Database"}, "values": {"band_gap_eV": 4.31, "gap_type": "indirect", "valence_top_at": "near k = (0.05, −0.06, 0.33)", "conduction_bottom_at": "near k = (0.14, 0.33, −0.02)", "least_direct_gap_eV": 4.35, "least_direct_gap_at": "near k = (0.04, 0.27, −0.2)", "band_gap_with_spin_orbit_eV": 4.31}, "ground_state": {"method": "r²SCAN+rVV10", "program": "dft", "energy_above_hull_meV_per_atom": 235, "band_gap_eV": 3.24, "magnetic_order": "none"}, "notes_on_the_results": {"notes": ["Spin–orbit coupling doesn't change the gap in r²SCAN on this structure, and so is taken not to change HSE06's.", "The remaining notes are on the crystal's structure and ground state.", "Its volume ends 8% smaller than in the measured structure from which it began. The calculation leaves out thermal and zero-point expansion."]}, "run_times": {"this_property": ["HSE06 single point with band energies (48 atoms, 18 k-points, bands at 9 k-points): 26 s on 16 vCPUs (AMD EPYC).", "r²SCAN single point, 2 runs (48 atoms): 7 s (24 k-points) and 19 s (108 k-points) on 16 vCPUs (AMD EPYC).", "r²SCAN single point with band energies, 3 runs (48 atoms, 24 k-points): from 7 s (bands at 30 k-points) to 17 s (bands at 114 k-points) on 16 vCPUs (AMD EPYC), summing to 34 s.", "r²SCAN+SOC single point with band energies (48 atoms, 24 k-points, with a search for the band edges over many further k-points): 32 s on 16 vCPUs (AMD EPYC).", "Together these used 31 vCPU-minutes.", "Of these, the runs added for a study of the band edges with spin–orbit coupling (methods run: r²SCAN, r²SCAN+SOC) used 25 vCPU-minutes.", "A calculation may also rest on runs that weren't added for it."]}}